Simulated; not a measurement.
{"formula": "Re", "space_group": "P6_3/mmc", "property": "the elastic constants, and the bulk, shear and Young's moduli", "method": {"name": "small strains, starting from the crystal as relaxed in vdW-DF3-opt2", "program": "VASP 6.6.1", "run_in": "vdW-DF3-opt2", "as_run": ["VASP strained the relaxed crystal, in vdW-DF3-opt2."], "in_general": "The cell is strained slightly along each independent direction, its atoms are relaxed, and the elastic constants are read from the stresses, in the ground state's own method and magnetic order. The moduli are Hill's means for a dense polycrystal at 0 K. They say how a perfect crystal gives at first, and nothing of when it yields or breaks. Our DFT code, VASP or ABINIT gives the forces and stresses, and our own scripts fit the constants to them. Outside our DFT code they also relax the atoms, and they correct VASP's stress for its cutoff."}, "notes": ["VASP strained the relaxed crystal, in vdW-DF3-opt2."], "structure": {"cell": {"a": 2.764, "c": 4.459}, "sites": [["Re", "2c", "1/3", "2/3", 0.25]], "relaxed_in": "vdW-DF3-opt2", "starting_structure": "a measured one from the Crystallography Open Database"}, "values": {"bulk_modulus_in_GPa": 379, "shear_modulus_in_GPa": 180, "Young's_modulus_in_GPa": 466}, "notes_on_the_results": {"notes": ["Elastic constants in GPa (atoms relaxed under strains of about 2%, x along a and y in the plane of a and b): C₁₁ = 632, C₁₂ = 277, C₁₃ = 226, C₃₃ = 690, C₄₄ = 161.", "A polycrystal, by Hill's mean: bulk modulus 379 GPa, shear modulus 180 GPa, Young's modulus 466 GPa, Poisson's ratio 0.29."]}, "run_times": {"this_calculation": ["The learned potential PET-OMat, finite-difference Hessian to precondition DFT's relaxation, 4 runs (2 atoms): 1 to 9 s each on 4 vCPUs (AMD EPYC), summing to 20 s.", "VASP, vdW-DF3-opt2 relaxation in a fixed cell for the elastic constants, 4 runs (2 atoms, 15,138 k-points): from 52 s (1 step) to 27 min (9 steps) on 16 vCPUs, summing to 42 min.", "Together these used 11 vCPU-hours."]}}